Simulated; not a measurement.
{"formula": "Rb2PtAs", "space_group": "Cmcm", "property": "band gap", "method": {"name": "HSE06, without phonons or spin–orbit coupling", "program": "dft", "known_error": "In our tests HSE06 closed several narrow gaps, of up to 0.3 eV, and an optical one of 0.75 eV. A zero can also be false where the real crystal has a lower symmetry."}, "notes": ["The remaining notes are on the crystal's structure and ground state.", "r²SCAN+rVV10 can give a metal moments that are too large, or that the real one lacks, and can choose the wrong order."], "caution": "The crystal's structure or ground state is in some doubt; see the notes after the results.", "structure": {"cell": {"a": 10.279, "b": 7.849, "c": 5.81}, "sites": [["Rb", "8g", 0.1722, 0.3481, 0.25], ["Pt", "4a", 0, 0, 0], ["As", "4c", 0, 0.7524, 0.25]], "relaxed_in": "r²SCAN+rVV10", "starting_structure": "a calculated one, made by putting other elements into a structure from the Materials Project or the Crystallography Open Database and relaxing it with the learned potential PET-OMat"}, "values": {"band_gap_eV": 0.0, "sizes_of_the_largest_moments_within_atomic_spheres_μB": {"Pt": 0.16, "As": 0.12}}, "ground_state": {"method": "r²SCAN+rVV10", "program": "dft", "energy_above_hull_meV_per_atom": 0, "band_gap_eV": 0.0, "band_gap_with_spin_orbit_eV": 0.0, "magnetic_order": "ferromagnetic", "kind_of_order_is_decided_in_this_method": false}, "notes_on_the_results": {"notes": ["Neither spin has a gap at the Fermi level in HSE06.", "The remaining notes are on the crystal's structure and ground state.", "Learned potentials relaxed some other structures of this formula and put them higher, and DFT didn't calculate them, so one may still be lower.", "The magnetic order is undecided, since the lowest states are too close to rank with confidence."]}, "run_times": {"this_property": ["HSE06 single point with band energies (8 atoms, 105 k-points, bands at 12 k-points, spin-polarised): 74 s on 16 vCPUs (Intel Xeon)."]}}